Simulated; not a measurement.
{"formula": "Cs3Cr2Cl9", "space_group": "P6_3/mmc", "property": "electronic permittivity and Born charges", "method": {"name": "HSE06 perturbation theory, with the ions held, on the structure from r²SCAN+U+rVV10 (U = 1 eV on Cr), in its magnetic order and averaged over that order's domains", "program": "dft", "known_error": "In our tests of HSE06 on 15 magnetic insulators, beside four in which it gave no value or didn't finish, the electronic permittivity was typically 6% from the measured one, and no crystal's mean error was much over 10%, except in two compounds of Eu, whose values were 20 and 51% too high."}, "notes": ["The indices and the reflectance, at normal incidence, hold well below the gap and above the vibrations, and the polarisability is by Clausius and Mossotti's relation. A single permittivity is a mean over directions, and the single index and the reflectance follow from the mean electronic permittivity. The principal indices are listed lowest first, and the birefringence is their spread.", "Tensors have x along a and y in the plane of a and b, and a Born tensor is that of the atom at its site's listed position, with a row for each direction of the field. An element's sites are numbered in the structure's order.", "The structure's stability wasn't tested in HSE06.", "The remaining notes are on the crystal's structure and ground state.", "In our tests on five chlorides and bromides, the gap in r²SCAN with a U was up to 1.5 eV too narrow.", "r²SCAN+U+rVV10 can choose the wrong magnetic order, or give one to a crystal that really has none."], "structure": {"cell": {"a": 7.155, "c": 17.73}, "sites": [["Cs", "2b", 0, 0, 0.25], ["Cs", "4f", "1/3", "2/3", 0.0771], ["Cr", "4f", "1/3", "2/3", 0.661], ["Cl", "6h", 0.5159, 0.0318, 0.25], ["Cl", "12k", 0.1776, 0.3552, 0.5914]], "relaxed_in": "r²SCAN+U+rVV10 (U = 1 eV on Cr)", "starting_structure": "a measured one from the Crystallography Open Database"}, "values": {"electronic_permittivity": 2.97, "refractive_index": 1.72, "principal_refractive_indices": [1.708, 1.708, 1.753], "birefringence": 0.045, "reflectance_below_the_gap": 0.071, "electronic_polarisability_Å3_per_formula_unit": 37.2, "electronic_permittivity_tensor": [[2.92, 0, 0], [0, 2.92, 0], [0, 0, 3.07]], "born_charges_e": [{"site": "Cs1", "mean": 1.31, "tensor": [[1.42, 0, 0], [0, 1.42, 0], [0, 0, 1.09]]}, {"site": "Cs2", "mean": 1.38, "tensor": [[1.35, 0, 0], [0, 1.35, 0], [0, 0, 1.44]]}, {"site": "Cr", "mean": 2.3, "tensor": [[2.05, 0, 0], [0, 2.05, 0], [0, 0, 2.8]]}, {"site": "Cl1", "mean": -1.0, "tensor": [[-0.49, 0, 0], [0, -1.28, 0], [0, 0, -1.23]]}, {"site": "Cl2", "mean": -0.95, "tensor": [[-0.65, 0, 0], [0, -1.21, -0.33], [0, -0.4, -0.98]]}]}, "ground_state": {"method": "r²SCAN+U+rVV10", "program": "dft", "energy_above_hull_meV_per_atom": 0, "magnetic_order": "antiferromagnetic"}, "run_times": {"this_property": ["HSE06 single point (56 atoms, 4 k-points, spin-polarised): 2.0 min on 16 vCPUs (AMD EPYC).", "HSE06 DFPT permittivity and Born charges with their ground state (56 atoms, 4 k-points, further k-points of its own for the field's response, spin-polarised): 17 min on 32 vCPUs (AMD EPYC).", "Together these used 9.5 vCPU-hours."]}}